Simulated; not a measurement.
{"formula": "Ca3Pd4Ga7", "space_group": "C2/m", "property": "Bader charges", "method": {"name": "r²SCAN, with Bader's analysis of the density", "program": "our DFT code", "known_error": "In our tests on over 100 crystals, our DFT code's and VASP's mean charges of an element differed by 0.01 e in the median, and by about 0.3 e at most, in perchlorates, where our DFT code's match a calculation with all the electrons."}, "notes": ["Sites are numbered by element in the order of the structure's list, and are given only where an element's atoms differ by 0.05 e or more.", "A Bader charge is not an oxidation state: in a salt it's usually smaller, and in an alloy it also counts how the atoms share the space.", "Our own script averages the atoms' charges, and gives any maximum of the density on a bond between two like atoms of a non-metal or metalloid to those atoms.", "Electrons between the atoms, as in an electride, count as an atom's unless the density has a maximum there."], "structure": {"cell": {"a": 15.61, "b": 4.33, "c": 9.206, "beta": 123.69}, "sites": [["Ca", "2a", 0, 0, 0], ["Ca", "4i", 0.3039, 0, 0.3012], ["Pd", "4i", 0.1221, 0, 0.8438], ["Pd", "4i", 0.3377, 0, 0.7042], ["Ga", "2c", 0, 0, 0.5], ["Ga", "4i", 0.1452, 0, 0.4231], ["Ga", "4i", 0.322, 0, 0.9709], ["Ga", "4i", 0.4983, 0, 0.2883]], "relaxed_in": "r²SCAN", "starting_structure": "a calculated one from the Alexandria database"}, "values": {"mean_charges_e": {"Ca": 1.39, "Pd": -1.03, "Ga": -0.01}, "charges_of_unlike_sites_e": {"Ca1": 1.43, "Ca2": 1.37, "Pd1": -0.98, "Pd2": -1.08, "Ga1": -0.19, "Ga2": 0.02, "Ga3": 0.04, "Ga4": 0.01}, "mean_basin_volumes_Å3": {"Ca": 13.4, "Pd": 23.1, "Ga": 18.1}}, "ground_state": {"method": "r²SCAN", "program": "our DFT code", "energy_above_hull_meV_per_atom": 34, "magnetic_order": "none"}, "run_times": {"this_property": ["Our DFT code, r²SCAN single point with Bader charges (14 atoms, 400 k-points): 25 s on 16 vCPUs (AMD EPYC)."]}}